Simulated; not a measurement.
{"what": "Decomposition of Co(Me-amd)2 in the gas", "formula": "CoC8H18N4", "abbreviations": {"Me-amd": "N,N'-dimethylacetamidinate, C4H9N2"}, "about": "The first step by which one uncharged molecule falls into two, in the gas, which competes with atomic layer deposition. Routes of several steps, chains of radicals, reactions between molecules and those on surfaces weren't searched, and any of them can be far faster. The molecule is a precursor, a co-reactant or a possible by-product of a cycle that deposits a conductor, and may never have been made. Formulas show which atoms are joined, and no multiple bonds.", "method": {"program": "The DFT code, in Gaussian basis sets, with all electrons and scalar relativity (X2C), but for the values that are marked as in plane waves.", "search": "The learned potential OrbMol-v2 searched each species' shapes, conformers and spins. It also ranked the breaking of every bond outside a ring, and the usual eliminations, in which an atom or group moves through a ring of up to six to another that then leaves. It sought the saddles of up to six with low products. DFT followed the loss of each ligand from a metal, and what the potential found likeliest of the rest. Retro-ene steps, those that break two bonds of a ring, and most within one alkyl group weren't searched.", "structures": "The lowest few forms of each low spin, and the saddles, were relaxed in PBE0-D3(BJ), which also gave the harmonic vibrations. That used x2c-TZVPPall on C and H, and the energies' basis on other atoms.", "energies": "Single points on those structures, each with a search for lower electronic states, in x2c-TZVPPall (quadruple zeta from K on) with added diffuse functions, and with no counterpoise correction. Open shells are unrestricted, and so is a singlet where that lowers it. Each species has the spin that is lowest in ωB97M-V, which is the main method, and a saddle has the molecule's. ωB97M(2) is a double hybrid, which can fail badly for a partly filled d shell.", "plane_waves": "Four functionals that are used on metals' surfaces are shown for comparison, and enter no rate. They are PAW single points on the same structures and spins, with 10 Å or more between periodic images, and cutoffs centred on 510 or 570 eV. RPBE has no dispersion, and optB88-vdW is close kin to rev-vdW-DF2, so their agreement shows little.", "thermal_terms": "An ideal gas of rigid rotors with unscaled harmonic vibrations, in one conformer. The entropy of modes under about 100 cm⁻¹ is damped by Grimme's formula. All the methods share these terms, and the spin–orbit shift.", "charges_and_bond_orders": "Intrinsic charges come from the DFT code's own form of intrinsic atomic orbitals, and bond orders are Wiberg–Mayer indices in similar orbitals.", "rates": "A channel with a saddle has transition-state theory's rate, with no tunnelling. One without is a rough ceiling, as no path was calculated: the equilibrium constant, times the rate at which its products would rejoin at every collision of hard spheres 5 Å across. That ceiling and kT/h cap every channel. A barrier to rejoining, a change of spin or the need to line up can make the real rate lower by powers of ten. Each is then slowed to 100 Pa of N2 by Lindemann and Hinshelwood's formula, with strong collisions and harmonic states. They're forward rates alone, and an error of 10 kJ/mol changes one 8-fold at 300 °C. The shared entropies' error can be tenfold too, and isn't in the spread."}, "check_against_measurements": "A check on 9 measured activation energies (of β-hydride elimination from alkyls of B, Al and Ga, and of the decay of SiH4, Si2H6 and GeH4) missed its marks, as only 5 gave a saddle in PBE0. With ωB97M-V added for such saddles, 9 of the same cases give one, and ωB97M-V is off by a mean of 10 kJ/mol (6.3%), and most on Si2H6, whose saddle lies under its products. Its changes between like molecules are 83% off, and too few are clear for a verdict. On 36 measured main-group bond enthalpies (nearly all to H, halogens or alkyls, and none of them to Ga or In), ωB97M-V is off by a mean of 10 kJ/mol (3.1%), and passes the marks that were set beforehand. On 30 measured transition metals' bond enthalpies (nearly all to F, Cl or methyl, and none of them to Zr or Hf), ωB97M-V is off by a mean of 18 kJ/mol (4.8%), and passes the marks that were set beforehand. Those had too few cases like this molecule's fastest channel to check it. Against 5 measured rates of silanes' and aluminium alkyls' eliminations at high pressure, the rates were off by a mean factor of 18.1 in ωB97M-V, 19.8 in PBE0-D3(BJ) and 86.0 in r²SCAN-D4. As free-energy barriers, in ωB97M-V, 8 differences between them of over 0.2 eV (0.68 on average) were 29% off, and 100% had the right sign. So ωB97M-V missed our pass mark (tenfold, with differences under 50% off and 85% right in sign). No transition metal's rate was checked, nor the slowing at low pressure.", "searched": {"starts_of_the_molecule": 74, "channels_ranked_by_the_learned_potential": 10, "saddles_sought": 5, "saddles_that_it_found": 4}, "doubts": ["Some of these results are doubtful; see the notes after them."], "channels": [{"reaction": "Co(Me-amd)2 → CoH(Me-amd) + CH3NC(CH3)NCH2", "how": "H moves from C to Co, in a form in which a ligand has partly or wholly let go of the metal", "products_less_the_molecule": {"enthalpy_at_298_K_kJ_per_mol": {"ωB97M-V": 261.0, "PBE0-D3(BJ)": 273.3, "r²SCAN-D4": 271.5, "ωB97M(2)": 268.3}, "agreement": "They agree on its sign, and span 12 kJ/mol, or 5% of ωB97M-V's.", "the_same_in_plane_waves": {"rev-vdW-DF2": 251.2, "r²SCAN+rVV10": 273.4, "optB88-vdW": 249.6, "RPBE": 212.2}, "PBE0-D3(BJ)_entropy_at_298_K_and_1_bar_J_per_mol_K": 198}, "saddle": {"notes": "It's the lowest of 24 tries with the learned potential, refined in ωB97M-V. It was followed downhill to both sides in ωB97M-V. At the saddle these bonds of the molecule are already open: Co–N (3.17 Å). So it may join an isomer of the molecule to a complex of the products. The opening's own barrier wasn't calculated, which makes the rate a ceiling for this route, and another molecule's saddle may be of another kind. PBE0-D3(BJ) gave no saddle, so for this barrier the molecule's structure and vibrations are ωB97M-V's too. In ωB97M-V's enthalpy it lies below the separate products.", "over_the_molecule": {"enthalpy_at_298_K_kJ_per_mol": {"ωB97M-V": 165.0, "PBE0-D3(BJ)": 164.3, "r²SCAN-D4": 145.6, "ωB97M(2)": 163.8}, "agreement": "They agree on its sign, and span 19 kJ/mol, or 12% of ωB97M-V's.", "the_same_in_plane_waves": {"rev-vdW-DF2": 134.4, "r²SCAN+rVV10": 145.6, "optB88-vdW": 131.7, "RPBE": 142.3}, "ωB97M-V_entropy_at_298_K_and_1_bar_J_per_mol_K": -5}, "in_ωB97M-V": {"imaginary_wavenumber_cm⁻¹": 125, "breaking": [{"bond": "C–H", "length_Å": 2.179, "PBE0_order": 0.17}, {"bond": "Co–N", "length_Å": 3.173, "PBE0_order": 0.06}], "forming": [{"bond": "Co–H", "length_Å": 1.621, "PBE0_order": 0.5}], "atoms_Å": "Co 0.000 0.000 0.000; C 1.790 -2.068 1.931; H 1.475 -3.045 2.314; H 2.462 -2.255 1.095; H 2.380 -1.578 2.713; N 0.685 -1.263 1.467; C -0.288 -0.864 2.275; C -0.400 -1.244 3.724; H -1.393 -1.643 3.931; H 0.344 -1.979 4.014; H -0.274 -0.357 4.346; N -1.167 -0.069 1.685; C -2.263 0.510 2.421; H -2.946 -0.243 2.831; H -2.847 1.141 1.753; H -1.932 1.142 3.254; C -0.990 -2.523 -1.303; H -2.032 -2.793 -1.487; H -0.753 -2.732 -0.263; H -0.357 -3.153 -1.932; N -0.748 -1.107 -1.558; C -0.986 -0.641 -2.736; C -1.480 -1.476 -3.876; H -1.568 -0.865 -4.768; H -2.453 -1.906 -3.634; H -0.800 -2.305 -4.073; N -0.706 0.673 -3.019; C -0.891 1.538 -2.094; H -0.536 2.550 -2.228; H -1.560 1.353 -1.248; H 0.676 1.349 -0.592"}}, "ceiling_on_the_forward_rate_at_300_°C": {"log10_per_s_in_100_Pa_of_N2": {"ωB97M-V": -3.3, "PBE0-D3(BJ)": -4.4, "r²SCAN-D4": -4.3, "ωB97M(2)": -4.0}, "in_ωB97M-V": {"at_high_pressure": {"log10_per_s": -3.3, "Arrhenius_energy_kJ_per_mol": 265, "log10_of_the_prefactor_per_s": 20.9}, "log10_of_the_share_of_10_Pa_of_this_reactant_that_this_step_alone_would_split_at_equilibrium": -4.5}}}, {"reaction": "Co(Me-amd)2 → Co(Me-amd)(CH3) + CH3NCNCH3", "how": "C moves from C to Co, in a form in which a ligand has partly or wholly let go of the metal", "products_less_the_molecule": {"enthalpy_at_298_K_kJ_per_mol": {"ωB97M-V": 234.3, "PBE0-D3(BJ)": 235.1, "r²SCAN-D4": 226.3, "ωB97M(2)": 238.8}, "agreement": "They agree on its sign, and span 12 kJ/mol, or 5% of ωB97M-V's.", "the_same_in_plane_waves": {"rev-vdW-DF2": 212.1, "r²SCAN+rVV10": 230.2, "optB88-vdW": 210.1, "RPBE": 156.7}, "PBE0-D3(BJ)_entropy_at_298_K_and_1_bar_J_per_mol_K": 218}, "saddle": {"notes": "It's the lowest of 24 tries with the learned potential, refined in PBE0-D3(BJ). Only the potential's own saddle, which lies close by, was followed downhill to both sides. At the saddle these bonds of the molecule are already open: Co–N (3.61 Å). So it may join an isomer of the molecule to a complex of the products. The opening's own barrier wasn't calculated, which makes the rate a ceiling for this route, and another molecule's saddle may be of another kind.", "over_the_molecule": {"enthalpy_at_298_K_kJ_per_mol": {"ωB97M-V": 238.7, "PBE0-D3(BJ)": 231.9, "r²SCAN-D4": 212.6, "ωB97M(2)": 236.6}, "agreement": "They agree on its sign, and span 26 kJ/mol, or 11% of ωB97M-V's.", "the_same_in_plane_waves": {"rev-vdW-DF2": 204.0, "r²SCAN+rVV10": 214.0, "optB88-vdW": 201.7, "RPBE": 196.0}, "PBE0-D3(BJ)_entropy_at_298_K_and_1_bar_J_per_mol_K": 23}, "in_PBE0-D3(BJ)": {"imaginary_wavenumber_cm⁻¹": 390, "breaking": [{"bond": "C–C", "length_Å": 2.251, "PBE0_order": 0.32}, {"bond": "Co–N", "length_Å": 3.612, "PBE0_order": 0.06}], "forming": [{"bond": "Co–C", "length_Å": 2.123, "PBE0_order": 0.35}], "atoms_Å": "Co 0.000 0.000 0.000; C 0.346 -2.315 -2.360; H 1.071 -2.826 -1.726; H -0.465 -3.029 -2.559; H 0.846 -2.107 -3.314; N -0.103 -1.130 -1.688; C -0.927 -0.255 -2.234; C -1.496 -0.360 -3.613; H -1.210 0.512 -4.204; H -2.587 -0.369 -3.567; H -1.161 -1.258 -4.127; N -1.207 0.756 -1.422; C -2.054 1.841 -1.820; H -2.202 2.509 -0.972; H -1.628 2.442 -2.635; H -3.049 1.509 -2.146; C 2.663 0.501 3.695; H 3.089 1.407 3.259; H 2.755 0.575 4.779; H 3.251 -0.356 3.357; N 1.285 0.374 3.355; C 0.657 0.052 2.366; C 1.921 0.666 0.609; H 2.040 1.689 0.967; H 2.102 0.680 -0.479; H 2.709 0.040 1.027; N -0.423 -0.404 1.858; C -1.379 -1.082 2.717; H -1.921 -0.364 3.339; H -0.885 -1.800 3.375; H -2.096 -1.609 2.091"}}, "ceiling_on_the_forward_rate_at_300_°C": {"log10_per_s_in_100_Pa_of_N2": {"ωB97M-V": -7.5, "PBE0-D3(BJ)": -6.8, "r²SCAN-D4": -5.1, "ωB97M(2)": -7.3}, "in_ωB97M-V": {"at_high_pressure": {"log10_per_s": -7.5, "Arrhenius_energy_kJ_per_mol": 244, "log10_of_the_prefactor_per_s": 14.8}, "log10_of_the_share_of_10_Pa_of_this_reactant_that_this_step_alone_would_split_at_equilibrium": -2.9}}}, {"reaction": "Co(Me-amd)2 → Co(CH3NC(CH3)N)(Me-amd) + CH3", "how": "a covalent bond breaks", "products_less_the_molecule": {"enthalpy_at_298_K_kJ_per_mol": {"ωB97M-V": 333.8, "PBE0-D3(BJ)": 317.2, "r²SCAN-D4": 242.7, "ωB97M(2)": 277.7}, "agreement": "They agree on its sign, and span 91 kJ/mol, or 27% of ωB97M-V's.", "the_same_in_plane_waves": {"rev-vdW-DF2": 225.5, "r²SCAN+rVV10": 242.7, "optB88-vdW": 222.4, "RPBE": 207.5}, "PBE0-D3(BJ)_entropy_at_298_K_and_1_bar_J_per_mol_K": 156}, "ceiling_on_the_forward_rate_at_300_°C": {"log10_per_s_in_100_Pa_of_N2": {"ωB97M-V": -12.0, "PBE0-D3(BJ)": -10.5, "r²SCAN-D4": -3.7, "ωB97M(2)": -6.9}, "in_ωB97M-V": {"at_high_pressure": {"log10_per_s": -12.0, "Arrhenius_energy_kJ_per_mol": 337, "log10_of_the_prefactor_per_s": 18.7}, "log10_of_the_share_of_10_Pa_of_this_reactant_that_this_step_alone_would_split_at_equilibrium": -9.0}}}, {"reaction": "Co(Me-amd)2 → Co(Me-amd) + Me-amd", "how": "a ligand leaves the metal", "products_less_the_molecule": {"enthalpy_at_298_K_kJ_per_mol": {"ωB97M-V": 395.8, "PBE0-D3(BJ)": 393.1, "r²SCAN-D4": 382.7, "ωB97M(2)": 389.3}, "agreement": "They agree on its sign, and span 13 kJ/mol, or 3% of ωB97M-V's.", "the_same_in_plane_waves": {"rev-vdW-DF2": 349.1, "r²SCAN+rVV10": 385.7, "optB88-vdW": 348.2, "RPBE": 315.0}, "PBE0-D3(BJ)_entropy_at_298_K_and_1_bar_J_per_mol_K": 191}, "ceiling_on_the_forward_rate_at_300_°C": {"log10_per_s_in_100_Pa_of_N2": {"ωB97M-V": -16.0, "PBE0-D3(BJ)": -15.8, "r²SCAN-D4": -14.8, "ωB97M(2)": -15.4}, "in_ωB97M-V": {"at_high_pressure": {"log10_per_s": -16.0, "Arrhenius_energy_kJ_per_mol": 399, "log10_of_the_prefactor_per_s": 20.3}, "log10_of_the_share_of_10_Pa_of_this_reactant_that_this_step_alone_would_split_at_equilibrium": -10.9}}}, {"reaction": "Co(Me-amd)2 → Co + CH3NC(CH3)N(CH3)N(CH3)C(CH3)NCH3", "how": "an elimination", "products_less_the_molecule": {"enthalpy_at_298_K_kJ_per_mol": {"ωB97M-V": 419.1, "PBE0-D3(BJ)": 434.0, "r²SCAN-D4": 472.0, "ωB97M(2)": 444.2}, "agreement": "They agree on its sign, and span 53 kJ/mol, or 13% of ωB97M-V's.", "the_same_in_plane_waves": {"rev-vdW-DF2": 430.9, "r²SCAN+rVV10": 473.5, "optB88-vdW": 428.4, "RPBE": 423.1}, "spin–orbit_shift_within_those_kJ_per_mol (only degenerate radicals' and atoms' first-order lowering)": -9.6, "PBE0-D3(BJ)_entropy_at_298_K_and_1_bar_J_per_mol_K": 110}, "saddle": "In 24 tries the learned potential found no saddle that joins these, which doesn't show that there is none. It has no rate."}], "these_channels_together": {"conditions": "10 Pa of the vapour in 100 Pa of N2. In ωB97M-V at 300 °C the fastest is Co(Me-amd)2 → CoH(Me-amd) + CH3NC(CH3)NCH2, which has only a ceiling. It's for single molecules, with no oligomer counted.", "fastest_of_them_at_300_°C": {"ωB97M-V": "Co(Me-amd)2 → CoH(Me-amd) + CH3NC(CH3)NCH2", "PBE0-D3(BJ)": "Co(Me-amd)2 → CoH(Me-amd) + CH3NC(CH3)NCH2", "r²SCAN-D4": "Co(Me-amd)2 → Co(CH3NC(CH3)N)(Me-amd) + CH3", "ωB97M(2)": "Co(Me-amd)2 → CoH(Me-amd) + CH3NC(CH3)NCH2"}, "log10_of_the_ceiling_on_the_forward_rate_per_s": {"100 °C": {"ωB97M-V": -16.2, "PBE0-D3(BJ)": -17.8, "r²SCAN-D4": -15.4, "ωB97M(2)": -17.3}, "200 °C": {"ωB97M-V": -8.4, "PBE0-D3(BJ)": -9.8, "r²SCAN-D4": -8.3, "ωB97M(2)": -9.2}, "300 °C": {"ωB97M-V": -3.3, "PBE0-D3(BJ)": -4.4, "r²SCAN-D4": -3.6, "ωB97M(2)": -4.0}, "400 °C": {"ωB97M-V": 0.2, "PBE0-D3(BJ)": -0.7, "r²SCAN-D4": -0.1, "ωB97M(2)": -0.3}}, "spread_across_methods_in_powers_of_ten": {"100 °C": 2.5, "200 °C": 1.4, "300 °C": 1.1, "400 °C": 0.9}, "°C_at_which_the_ceiling_on_the_forward_rate_reaches_0.01_per_s": {"ωB97M-V": 335, "PBE0-D3(BJ)": 360, "r²SCAN-D4": 340, "ωB97M(2)": 350}, "°C_at_which_Co(Me-amd)2 → CoH(Me-amd) + CH3NC(CH3)NCH2_alone_would_split_1%_of_10_Pa_of_its_reactant_at_equilibrium": {"ωB97M-V": 445, "PBE0-D3(BJ)": 480, "r²SCAN-D4": 475, "ωB97M(2)": 465}}, "species": [{"species": "Co(Me-amd)2", "spin_in_ωB97M-V": "quartet", "spins_relaxed_in_DFT": ["doublet", "quartet"], "other_low_spins'_electronic_energies_over_it_kJ_per_mol": {"doublet": {"ωB97M-V": 27.7, "PBE0-D3(BJ)": 25.1, "r²SCAN-D4": -1.1, "ωB97M(2)": -19.6}}, "in_PBE0-D3(BJ)": {"ligands": [{"ligand": "Me-amd", "count": 2, "distances_Å": {"Co–N": [2.016, 2.02]}, "summed_bond_order": 0.68, "intrinsic_charge_e": -0.6}], "centre's_charge_e": {"intrinsic": 1.2, "Bader": 1.23}, "dipole_moment_D": 0.02, "highest_filled_level_eV": -5.33, "orbital_gap_eV": 5.08, "zero_point_energy_kJ_per_mol": 685.8, "entropy_at_298_K_J_per_mol_K": 580, "atoms_Å": "Co 0.000 0.000 0.000; C -0.010 -2.803 -1.750; H 0.359 -3.327 -0.868; H -0.949 -3.290 -2.043; H 0.718 -2.975 -2.554; N -0.174 -1.415 -1.430; C -0.607 -0.516 -2.298; C -0.984 -0.804 -3.716; H -0.353 -0.226 -4.395; H -2.015 -0.494 -3.899; H -0.886 -1.859 -3.960; N -0.671 0.695 -1.769; C -1.111 1.834 -2.519; H -1.076 2.717 -1.882; H -0.479 2.040 -3.394; H -2.144 1.735 -2.880; C 2.828 0.897 1.462; H 2.963 1.911 1.863; H 3.366 0.209 2.129; H 3.330 0.865 0.495; N 1.451 0.545 1.289; C 0.600 0.507 2.302; C 0.996 0.827 3.708; H 1.810 0.173 4.025; H 0.166 0.719 4.403; H 1.370 1.852 3.765; N -0.616 0.160 1.917; C -1.726 0.045 2.818; H -1.968 0.990 3.321; H -1.570 -0.715 3.595; H -2.609 -0.252 2.254"}}, {"species": "Co(Me-amd)", "spin_in_ωB97M-V": "triplet", "spins_relaxed_in_DFT": ["singlet", "triplet", "quintet"], "other_low_spins'_electronic_energies_over_it_kJ_per_mol": {"quintet": {"ωB97M-V": 21.1, "PBE0-D3(BJ)": 1.8, "r²SCAN-D4": 10.5, "ωB97M(2)": 28.8}, "broken-symmetry singlet": {"ωB97M-V": 64.2, "PBE0-D3(BJ)": 60.4, "r²SCAN-D4": 59.4, "ωB97M(2)": 50.5}}, "in_PBE0-D3(BJ)": {"ligands": [{"ligand": "Me-amd", "count": 1, "distances_Å": {"Co–N": [1.951, 2.009]}, "summed_bond_order": 0.81, "intrinsic_charge_e": -0.55}], "centre's_charge_e": {"intrinsic": 0.55, "Bader": 0.59}, "atoms_Å": "Co 0.000 0.000 0.000; C -2.599 -2.055 0.156; H -2.233 -2.462 1.098; H -2.696 -2.899 -0.540; H -3.606 -1.664 0.346; N -1.685 -1.051 -0.306; C -1.854 -0.386 -1.430; C -3.000 -0.578 -2.373; H -3.563 0.353 -2.473; H -3.677 -1.361 -2.038; H -2.629 -0.835 -3.368; N -0.890 0.502 -1.663; C -0.887 1.329 -2.835; H -0.011 1.976 -2.813; H -0.837 0.749 -3.766; H -1.769 1.980 -2.900"}}, {"species": "Me-amd", "spin_in_ωB97M-V": "doublet", "in_PBE0-D3(BJ)": {"bond_lengths_Å": {"C–H": [1.09, 1.1], "C–N": [1.32, 1.33, 1.43], "C–C": [1.5]}, "atoms_Å": "C 0.000 0.000 0.000; H -0.305 0.853 -0.605; H 0.643 0.364 0.812; H -0.892 -0.425 0.479; N 0.674 -0.959 -0.820; C 1.104 -2.068 -0.248; C 0.920 -2.362 1.213; H -0.140 -2.379 1.479; H 1.360 -3.327 1.449; H 1.391 -1.594 1.831; N 1.739 -3.004 -0.951; C 1.951 -2.793 -2.351; H 1.500 -3.632 -2.890; H 1.565 -1.849 -2.737; H 3.027 -2.865 -2.543"}}, {"species": "Co(CH3NC(CH3)N)(Me-amd)", "spin_in_ωB97M-V": "triplet", "spins_relaxed_in_DFT": ["singlet", "triplet", "quintet"], "other_low_spins'_electronic_energies_over_it_kJ_per_mol": {"broken-symmetry singlet": {"ωB97M-V": 48.4, "PBE0-D3(BJ)": 49.8, "r²SCAN-D4": 35.5, "ωB97M(2)": 26.2}}, "in_PBE0-D3(BJ)": {"ligands": [{"ligand": "CH3NC(CH3)N", "count": 1, "distances_Å": {"Co–N": [1.847, 1.857]}, "summed_bond_order": 1.32, "intrinsic_charge_e": -0.78}, {"ligand": "Me-amd", "count": 1, "distances_Å": {"Co–N": [1.909, 1.978]}, "summed_bond_order": 0.72, "intrinsic_charge_e": -0.43}], "centre's_charge_e": {"intrinsic": 1.21, "Bader": 1.25}, "atoms_Å": "Co 0.000 0.000 0.000; C 0.751 -0.653 -2.844; H 1.417 -1.482 -2.603; H 1.168 -0.139 -3.716; H -0.217 -1.079 -3.142; N 0.665 0.237 -1.717; C -0.113 1.364 -1.740; C -0.494 2.080 -2.994; H -1.140 1.453 -3.614; H 0.394 2.321 -3.582; H -1.027 2.994 -2.740; N -0.501 1.692 -0.543; C 1.272 -2.901 0.699; H 1.453 -3.127 -0.351; H 0.835 -3.798 1.154; H 2.247 -2.730 1.172; N 0.396 -1.769 0.791; C -0.037 -1.297 1.952; C 0.234 -1.934 3.273; H 1.300 -1.875 3.503; H -0.324 -1.452 4.072; H -0.030 -2.992 3.239; N -0.697 -0.162 1.770; C -1.181 0.699 2.808; H -2.051 0.271 3.319; H -0.421 0.932 3.562; H -1.493 1.636 2.349"}}, {"species": "CH3", "spin_in_ωB97M-V": "doublet", "in_PBE0-D3(BJ)": {"bond_lengths_Å": {"C–H": [1.08]}, "atoms_Å": "C 0.000 0.000 0.000; H 0.208 0.568 0.894; H -0.318 -1.029 0.076; H 0.110 0.460 -0.970"}}, {"species": "CoH(Me-amd)", "spin_in_ωB97M-V": "quartet", "spins_relaxed_in_DFT": ["doublet", "quartet"], "other_low_spins'_electronic_energies_over_it_kJ_per_mol": {"broken-symmetry doublet": {"ωB97M-V": 71.9, "PBE0-D3(BJ)": 74.1, "r²SCAN-D4": 48.8, "ωB97M(2)": 50.8}}, "in_PBE0-D3(BJ)": {"ligands": [{"ligand": "Me-amd", "count": 1, "distances_Å": {"Co–N": [1.996, 2.011]}, "summed_bond_order": 0.68, "intrinsic_charge_e": -0.58}, {"ligand": "H", "count": 1, "distances_Å": {"Co–H": [1.584]}, "summed_bond_order": 0.67, "intrinsic_charge_e": -0.49}], "centre's_charge_e": {"intrinsic": 1.07, "Bader": 1.03}, "atoms_Å": "Co 0.000 0.000 0.000; C -2.095 -1.099 2.294; H -2.404 -0.422 3.100; H -2.054 -2.114 2.705; H -2.883 -1.088 1.542; N -0.862 -0.702 1.676; C 0.295 -0.653 2.310; C 0.506 -1.004 3.746; H 1.275 -1.774 3.834; H -0.407 -1.361 4.216; H 0.865 -0.130 4.294; N 1.274 -0.229 1.519; C 2.619 -0.064 1.990; H 3.061 -1.004 2.343; H 3.243 0.297 1.173; H 2.698 0.664 2.807; H -0.473 0.044 -1.511"}}, {"species": "CH3NC(CH3)NCH2", "spin_in_ωB97M-V": "singlet", "in_PBE0-D3(BJ)": {"bond_lengths_Å": {"C–H": [1.09, 1.1], "C–N": [1.26, 1.41, 1.45], "C–C": [1.49]}, "atoms_Å": "C 0.000 0.000 0.000; H 0.338 0.836 0.622; H -0.428 0.242 -0.972; N 0.085 -1.205 0.350; C 0.632 -1.557 1.596; C -0.352 -1.574 2.720; H 0.131 -1.961 3.614; H -0.730 -0.567 2.913; H -1.211 -2.197 2.462; N 1.830 -1.924 1.765; C 2.731 -1.918 0.635; H 2.240 -2.145 -0.317; H 3.212 -0.939 0.535; H 3.522 -2.647 0.812"}}, {"species": "Co(Me-amd)(CH3)", "spin_in_ωB97M-V": "quartet", "spins_relaxed_in_DFT": ["doublet", "quartet"], "other_low_spins'_electronic_energies_over_it_kJ_per_mol": {"broken-symmetry doublet": {"ωB97M-V": 68.6, "PBE0-D3(BJ)": 69.3, "r²SCAN-D4": 42.1, "ωB97M(2)": 44.9}}, "in_PBE0-D3(BJ)": {"ligands": [{"ligand": "CH3", "count": 1, "distances_Å": {"Co–C": [1.975]}, "summed_bond_order": 0.67, "intrinsic_charge_e": -0.56}, {"ligand": "Me-amd", "count": 1, "distances_Å": {"Co–N": [1.995, 2.02]}, "summed_bond_order": 0.7, "intrinsic_charge_e": -0.58}], "centre's_charge_e": {"intrinsic": 1.14, "Bader": 1.08}, "atoms_Å": "Co 0.000 0.000 0.000; C 1.803 0.360 0.721; H 2.294 -0.540 1.101; H 2.468 0.803 -0.028; H 1.739 1.072 1.553; C -2.083 -1.812 1.818; H -3.018 -1.345 2.150; H -1.379 -1.750 2.648; H -2.282 -2.876 1.644; N -1.509 -1.162 0.676; C -2.099 -1.096 -0.503; C -3.427 -1.694 -0.834; H -4.134 -0.906 -1.103; H -3.336 -2.350 -1.702; H -3.837 -2.263 -0.003; N -1.381 -0.405 -1.381; C -1.831 -0.179 -2.724; H -1.090 0.419 -3.255; H -2.783 0.366 -2.769; H -1.959 -1.111 -3.290"}}, {"species": "CH3NCNCH3", "spin_in_ωB97M-V": "singlet", "in_PBE0-D3(BJ)": {"bond_lengths_Å": {"C–H": [1.09], "C–N": [1.21, 1.44]}, "atoms_Å": "C 0.000 0.000 0.000; H 0.836 -0.101 0.694; H -0.119 1.063 -0.217; H -0.908 -0.365 0.488; N 0.309 -0.707 -1.219; C -0.330 -1.608 -1.723; N -0.828 -2.584 -2.246; C -1.833 -2.596 -3.281; H -2.715 -3.130 -2.923; H -1.450 -3.139 -4.146; H -2.132 -1.594 -3.599"}}, {"species": "Co", "spin_in_ωB97M-V": "quartet", "spins_relaxed_in_DFT": ["doublet", "quartet"], "other_low_spins'_electronic_energies_over_it_kJ_per_mol": {"broken-symmetry doublet": {"ωB97M-V": 61.5, "PBE0-D3(BJ)": 53.2, "r²SCAN-D4": 45.7, "ωB97M(2)": 50.2}}}, {"species": "CH3NC(CH3)N(CH3)N(CH3)C(CH3)NCH3", "spin_in_ωB97M-V": "singlet", "in_PBE0-D3(BJ)": {"bond_lengths_Å": {"C–H": [1.09, 1.1], "C–N": [1.27, 1.39, 1.44, 1.45], "C–C": [1.5], "N–N": [1.38]}, "atoms_Å": "C 0.000 0.000 0.000; H -0.447 -0.302 -0.955; H 0.918 0.555 -0.232; H -0.686 0.697 0.481; N 0.241 -1.110 0.885; C 0.940 -2.086 0.463; C 1.516 -2.216 -0.915; H 0.732 -2.473 -1.632; H 2.281 -2.984 -0.965; H 1.934 -1.258 -1.226; N 1.246 -3.100 1.360; C 0.647 -3.046 2.678; H 1.081 -3.843 3.281; H -0.441 -3.160 2.647; H 0.863 -2.080 3.128; N 1.439 -4.364 0.828; C 0.240 -5.119 0.524; H 0.483 -5.899 -0.193; H -0.184 -5.602 1.409; H -0.491 -4.434 0.095; C 2.555 -5.065 1.264; C 3.756 -4.250 1.638; H 4.639 -4.660 1.145; H 3.934 -4.309 2.714; H 3.640 -3.204 1.370; N 2.496 -6.335 1.265; C 3.679 -7.079 1.611; H 4.093 -6.796 2.587; H 4.480 -6.956 0.871; H 3.435 -8.141 1.652"}}], "relaxed_again_in_plane_waves": {"method": "From the same search, relaxed in rev-vdW-DF2 with the spin held, and with vibrations by finite differences. Its entropy is harmonic, at 1 bar, with softer modes raised to 50 cm⁻¹.", "species": [{"species": "Co(Me-amd)2", "in_rev-vdW-DF2": {"spin": "doublet", "entropy_at_298_K_J_per_mol_K": 610, "wavenumbers_cm⁻¹_(imaginary_as_negative)": "14 30 32 39 46 49 65 69 89 96 117 122 177 208 222 225 245 277 306 314 353 404 507 516 526 546 555 578 596 782 787 911 928 996 997 1063 1068 1075 1078 1081 1085 1115 1116 1138 1143 1194 1209 1342 1343 1369 1386 1394 1401 1419 1421 1422 1423 1429 1433 1436 1436 1447 1447 1448 1449 1486 1511 1512 1528 2872 2872 2876 2877 2927 2928 2932 2933 2938 2939 2992 2996 2996 2998 3000 3001 3039 3039"}, "other_low_spins'_electronic_energies_over_it_kJ_per_mol": {"quartet": {"rev-vdW-DF2": 56.1, "r²SCAN+rVV10": -0.4, "optB88-vdW": 51.9, "RPBE": 26.4}}}]}, "notes_on_the_results": {"doubts": ["The methods disagree on the spin of Co(Me-amd)2: the doublet is lower in r²SCAN-D4 and ωB97M(2). Every value is for the quartet."]}, "run_times": ["search over shapes, conformers and spins, with the learned potential OrbMol-v2, 3 runs (27 to 31 atoms): 161 to 616 s each on 16 vCPUs (AMD EPYC, Intel Xeon).", "rev-vdW-DF2 relaxations and vibrations in plane waves, in the DFT code (31 atoms): 3,235 s on 16 vCPUs (AMD EPYC).", "single points in four functionals in plane waves, in the DFT code, 9 runs (20 to 31 atoms): 155 to 294 s each on 16 vCPUs (AMD EPYC).", "PBE0-D3(BJ) relaxations and vibrations, in the DFT code, 3 runs (27 to 31 atoms): 169 to 3,519 s each on 16 vCPUs (AMD EPYC).", "single points in four functionals, with PBE0's charges and bond orders, in the DFT code, 8 runs (27 to 31 atoms): 133 to 858 s each on 16 vCPUs (AMD EPYC).", "survey of the ways to fall apart, with the learned potential OrbMol-v2 (31 atoms): 169 s on 16 vCPUs (AMD EPYC).", "CCSD(T), with no result as it ran out of memory, 3 runs: 102 to 130 s each on one H200.", "CCSD(T), not tried on CPUs once it had given no value on a GPU, 4 runs: 1 to 2 s each on 4 vCPUs (AMD EPYC).", "search over shapes, conformers and spins, with the learned potential OrbMol-v2, 7 runs (4 to 20 atoms): 16 to 157 s each on 4 vCPUs (AMD EPYC, Intel Xeon).", "PBE0-D3(BJ) relaxations and vibrations, in the DFT code, 3 runs (16 to 20 atoms): 1,098 to 1,138 s each on 8 vCPUs (AMD EPYC).", "single points in four functionals, with PBE0's charges and bond orders, in the DFT code, 7 runs (16 to 20 atoms): 440 to 659 s each on 8 vCPUs (AMD EPYC).", "CCSD(T) in a triple-zeta basis, and MP2 in a quadruple-zeta one, in the DFT code, in which at least one calculation stopped for want of memory, 2 runs (16 to 17 atoms): 339 to 939 s each on 16 vCPUs (AMD EPYC).", "CCSD(T) in a triple-zeta basis, and MP2 in a quadruple-zeta one, in the DFT code, 2 runs (16 to 17 atoms): 1,889 to 3,667 s each on 32 vCPUs (AMD EPYC).", "single points in four functionals in plane waves, in the DFT code, 7 runs (1 to 17 atoms): 67 to 499 s each on 8 vCPUs (AMD EPYC).", "PBE0-D3(BJ) relaxations and vibrations, in the DFT code, 5 runs (1 to 15 atoms): 8 to 70 s each on 4 vCPUs (AMD EPYC).", "single points in four functionals, with PBE0's charges and bond orders, in the DFT code, 6 runs (1 to 15 atoms): 8 to 64 s each on 4 vCPUs (AMD EPYC).", "CCSD(T) in a triple-zeta basis, and MP2 in a quadruple-zeta one, in the DFT code, 3 runs (14 to 15 atoms): 31 to 673 s each on 16 vCPUs (AMD EPYC, Intel Xeon).", "CCSD(T) in a triple-zeta basis, and MP2 in a quadruple-zeta one, in the DFT code, 2 runs (20 to 27 atoms): 93 to 708 s each on one H200.", "CCSD(T) in a triple-zeta basis, and MP2 in a quadruple-zeta one, in the DFT code, 2 runs (1 to 4 atoms): 4 to 12 s each on 4 vCPUs (AMD EPYC).", "search for a saddle point, with the learned potential OrbMol-v2, 5 runs (31 atoms): 453 to 719 s each on 16 vCPUs (AMD EPYC).", "PBE0-D3(BJ) saddle search and vibrations, in the DFT code, 2 runs (31 atoms): 552 to 710 s each on 16 vCPUs (AMD EPYC).", "ωB97M-V saddle search, relaxations and vibrations, in the DFT code (31 atoms): 2,402 s on 32 vCPUs (AMD EPYC).", "CCSD(T), with no result as it ran out of memory: 99 s on one H100.", "single points in four functionals in plane waves, in the DFT code, in which at least one calculation stopped for want of memory (20 atoms): 173 s on 8 vCPUs (AMD EPYC).", "CCSD(T) in a triple-zeta basis, and MP2 in a quadruple-zeta one, in the DFT code (11 atoms): 32 s on 8 vCPUs (AMD EPYC).", "CCSD(T) in a triple-zeta basis, and MP2 in a quadruple-zeta one, in the DFT code (30 atoms): 50 s on one H100."]}